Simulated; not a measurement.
{"formula": "Cs2AgBiF6", "space_group": "Fm-3m", "property": "refractive index and optical absorption", "method": {"name": "r²SCAN by independent particles, moved to HSE06's gap, without excitons, local fields, phonons or spin–orbit coupling", "program": "dft", "known_error": "In our tests on 54 crystals with direct gaps over 1.2 eV, it missed the refractive index measured below the gap by 3% on average, while Abbe numbers were about a quarter too high, and absorption near the edge was often only half the measured."}, "notes": ["If p, d or f levels of Bi form a band edge, spin–orbit coupling mixes them, which can brighten a weak or forbidden transition, though not one that parity forbids.", "The onsets share the error of HSE06's gap. In our tests on 56 compounds of Tl, Pb or Bi, HSE06 without spin–orbit coupling missed the measured gap by 0.5 eV on average, and was usually too wide.", "Coordinates of k are in the reciprocal axes of the conventional cell.", "The remaining notes are on the crystal's structure and ground state.", "r²SCAN puts Cu's and Ag's filled d levels too high, so such a compound's gap is typically 1 to 2 eV too narrow, and can close.", "With spin–orbit coupling a gap in r²SCAN is usually too narrow, so it needn't be nearer the real one than the gap without."], "caution": "Some of these results are doubtful; see the notes after them.", "structure": {"cell": {"a": 9.358}, "sites": [["Cs", "8c", 0.25, 0.25, 0.25], ["Ag", "4a", 0, 0, 0], ["Bi", "4b", 0.5, 0.5, 0.5], ["F", "24e", 0.2588, 0, 0]], "relaxed_in": "r²SCAN", "starting_structure": "a calculated one from the Materials Project"}, "values": {"refractive_index_at_long_wavelengths": 1.65, "electronic_permittivity": 2.73, "refractive_index_at_589_nm": 1.68, "abbe_number": 35, "onset_of_direct_absorption_at_1_per_μm_eV": 5.17, "onset_above_band_gap_eV": 0.86, "onset_of_direct_absorption_at_10_per_μm_eV": 5.17, "direct_absorption_at_589_nm_per_μm": 0, "efficiency_of_an_ideal_solar_cell_0.5_μm_thick_by_direct_absorption_percent": 0.0}, "ground_state": {"method": "r²SCAN", "program": "dft", "energy_above_hull_meV_per_atom": 7, "magnetic_order": "none"}, "notes_on_the_results": {"notes": ["Every transition is moved up by 1.22 eV, which makes the least direct gap 5.17 eV, as in HSE06. The band gap in HSE06 is 4.31 eV, and without phonons nothing is absorbed between the two.", "The transition across r²SCAN's least direct gap, at a point near k = (0.7, 0.49, 0.3), is weak: its Kane energy 2|p|²/m is 0.70 eV, as a mean over polarisations. The first transition at that point whose mean Kane energy is 1 eV or more lies 1.56 eV higher. But absorption is strong just above that gap, so the transition across the least direct gap doesn't describe the edge.", "Up to 12 eV, the mean ε₂, smoothed by 0.1 eV, has 5 peaks, of which the lowest in energy and the most prominent are 2.1 at 5.3 eV, 2.7 at 6.1 eV, 1.8 at 8.3 eV and 2.7 at 10.3 eV.", "Spin–orbit coupling, which is left out, narrows the least direct gap by 0.91 eV, and may move the onsets by as much."]}, "run_times": {"this_property": ["HSE06 single point with band energies (10 atoms, 3×3×3 k-mesh, bands at 4 k-points): 9 s on 16 vCPUs (Intel Xeon).", "r²SCAN single point with independent-particle optics (10 atoms, 5×5×5 k-mesh, 87 bands, k·p interpolation between the k-points): 12 s on 4 vCPUs (AMD EPYC).", "r²SCAN single point with independent-particle optics (10 atoms, 5×5×5 k-mesh, 1 k-point for the optics, 22 empty bands): 5 s on 4 vCPUs (AMD EPYC).", "Together these used 3.5 vCPU-minutes."]}}